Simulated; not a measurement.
{"formula": "YPd2Zn", "space_group": "Pmmn", "property": "electric field gradients and quadrupole couplings", "method": {"name": "r²SCAN", "program": "our DFT code", "known_error": "In our tests on 74 crystals, 83 quadrupole couplings of various elements lay typically 10% from the measured ones, and within 25% four times in five, though small ones can be far off."}, "notes": ["The gradients are for atoms at rest. Vzz is the tensor's principal value of largest size. A coupling is the size of eQVzz/h, for the isotope's tabulated quadrupole moment Q (Stone, IAEA, INDC(NDS)-0833, 2021).", "The gradient at Pd is what is left of large parts that cancel. In our repeats of gradients over 0.3 × 10²¹ V/m² that passed our other checks, our DFT code's and VASP's sizes differed by over a quarter at 3 of 36 sites of Pd and 12 of 55 of Pt."], "caution": "Some of these results are doubtful; see the notes after them.", "structure": {"origin_choice": 2, "cell": {"a": 4.558, "b": 5.933, "c": 5.302}, "sites": [["Y", "2a", 0.25, 0.25, 0.1525], ["Pd", "4e", 0.25, 0.0148, 0.667], ["Zn", "2b", 0.25, 0.75, 0.2715]], "relaxed_in": "r²SCAN", "starting_structure": "a calculated one from the Alexandria database"}, "values": {"sites": {"Y": {"Vzz_1e21_V_per_m2": 3.05, "asymmetry": 0.42}, "Pd": {"Vzz_1e21_V_per_m2": 4.0, "asymmetry": 0.32, "isotope": "105Pd", "quadrupole_coupling_size_MHz": 63.8, "highest_NQR_line_MHz": 18.8}, "Zn": {"Vzz_1e21_V_per_m2": -4.32, "asymmetry": 0.18, "Vzz_axis": "along a", "isotope": "67Zn", "quadrupole_coupling_size_MHz": 12.8, "highest_NQR_line_MHz": 3.8}}}, "ground_state": {"method": "r²SCAN", "program": "our DFT code", "energy_above_hull_meV_per_atom": 55, "magnetic_order": "none"}, "notes_on_the_results": {"notes": ["At Y and Pd, a coarser mesh of k-points may change the gradient by up to a quarter, or by 0.04 × 10²¹ V/m² where it is small.", "The remaining notes are on the crystal's structure and ground state.", "The crystal lies 55 meV per atom above another structure of this formula, one built by analogy with a form of LuPd₂Zn, in space group P6_3/mmc."]}, "run_times": {"this_property": ["Our DFT code, r²SCAN single point with electric field gradients, 2 runs (8 atoms): 19 s (1,296 k-points) and 26 s (2,808 k-points) on 16 vCPUs (Intel Xeon)."]}}